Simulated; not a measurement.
{"formula": "ThO2", "space_group": "Fm-3m", "property": "an insulator's quasiparticle gap, with spin–orbit coupling", "method": {"name": "G₀W₀ with spin–orbit coupling, starting from the crystal as relaxed in r²SCAN", "program": "dft", "run_in": "G₀W₀ with spin–orbit coupling", "as_run": ["G₀W₀ from r²SCAN, by the DFT code, on the structure that r²SCAN relaxed in the DFT code, with the screening's full dependence on frequency and without phonons. Each band edge is then moved as spin–orbit coupling moves it in r²SCAN. G₀W₀'s gap includes the effect of the self-energy's off-diagonal terms."], "by_quantity": ["band gap, least direct gap: G₀W₀ from r²SCAN, plus r²SCAN's shift by spin–orbit coupling"], "in_general": "One step of many-body perturbation theory corrects the band edges, usually r²SCAN's. With elements beyond Ni, each then moves as spin–orbit coupling moves it in r²SCAN. Excitons and phonons are left out. On 23 heavy-atom crystals it missed measured gaps by 0.2 eV on average and 0.9 at worst, mostly too wide. Beyond those, CsF's was 0.8 too narrow. Those tests extrapolated the basis, where this calculation takes the DFT code's correction for it, and their errors needn't hold where compact d or f levels form a band edge. None of these tests had the self-energy's off-diagonal terms. The DFT code calculates the quasiparticle levels, and r²SCAN's with and without the coupling. Our own scripts extrapolate the first in k-points, apply the DFT code's correction for the incomplete basis and the effect of its off-diagonal terms, interpolate them onto the crystal's denser bands, and add the coupling's effect.", "caveats": ["No parameter was fitted to measurement, but r²SCAN is G₀W₀'s usual start here because it came nearest to measured gaps in tests, which may have included this crystal."]}, "caution": "Some of these results are doubtful; see the notes after them.", "values": {"band_gap_by_G₀W₀_plus_r²SCAN's_shift_by_spin–orbit_coupling_in_eV": 6.52, "least_direct_gap_by_G₀W₀_plus_r²SCAN's_shift_by_spin–orbit_coupling_in_eV": 6.61, "excess_of_the_least_direct_gap_over_the_band_gap_by_G₀W₀_plus_r²SCAN's_shift_by_spin–orbit_coupling_in_eV": 0.08}, "structure": {"cell": {"a": 5.602}, "sites": [["Th", "4a", 0, 0, 0], ["O", "8c", 0.25, 0.25, 0.25]], "relaxed_in": "r²SCAN", "starting_structure": "a measured one from the Crystallography Open Database"}, "notes_on_the_results": {"notes": ["G₀W₀ from r²SCAN, by the DFT code, on the structure that r²SCAN relaxed in the DFT code, with the screening's full dependence on frequency and without phonons. Each band edge is then moved as spin–orbit coupling moves it in r²SCAN. G₀W₀'s gap includes the effect of the self-energy's off-diagonal terms.", "Band gap in G₀W₀, with spin–orbit coupling: 6.52 eV, indirect, from a point near k = (0.52, 0.52, 0) to a point near k = (0.65, 0.65, 0.01). At their nearest, the two edges' k-points lie 0.21 Å⁻¹ apart. The least direct gap is 6.61 eV, at a point near k = (0.6, 0.6, 0). Here k is in the reciprocal axes of the conventional cell. Without the coupling the band gap is 6.53 eV. The steps and the error that follow are of that gap.", "In r²SCAN, G₀W₀'s two edge states lie 4.91 eV apart. With bare exact exchange in place of r²SCAN's exchange and correlation they would lie 15.9 eV apart, so screening and the bands' mixing together take back 9.4 eV. The quasiparticles' weights Z are 0.78 at the top and 0.82 at the bottom.", "Convergence: 125 k-points, with the screening and the empty bands cut off at 100 eV, give an unconverged 6.58 eV between the two states that form the edges once the basis is corrected, but before the bands mix. Extrapolating the mesh, from 64 and 125 points, changes that by −0.01 eV. The DFT code's own correction for the incomplete basis, taken from two further runs on that finer mesh, one without it and one with it and with the program's own choice of bands and screening cutoff, changes it by +0.11 eV. The self-energy's off-diagonal terms, which let the bands mix, are from one more run on that mesh, with more bands, and change the gap by −0.15 eV. An edge lies between the mesh's points, where the correction is interpolated. The numerical error is about ±0.34 eV, mostly from the basis. That error's share from the basis isn't measured for this crystal, but is taken as 40% of the correction, and at least 0.25 eV. That of the mixing is taken as 2% of the gap.", "r²SCAN can mix the empty f levels of Th with the d levels, which the off-diagonal terms can undo. The weights Z, the gaps between the same states and any remark on the bands' order are for the states before they mix. The compact f levels of Th converge very slowly with the basis in GW, so where they form a band edge, the gap rests on the DFT code's correction for that basis, and may be off by a few tenths of an eV.", "The self-energy's off-diagonal terms, which G₀W₀ usually leaves out, are included here. They change its band gap by −0.15 eV, and that figure may be off by an amount that isn't measured for this crystal. But for Th their effect is less sure, and may be overstated."], "on_the_method": {"caveats": ["r²SCAN can mix the empty f levels of Th with the d levels, which the off-diagonal terms can undo. The weights Z, the gaps between the same states and any remark on the bands' order are for the states before they mix. The compact f levels of Th converge very slowly with the basis in GW, so where they form a band edge, the gap rests on the DFT code's correction for that basis, and may be off by a few tenths of an eV.", "The self-energy's off-diagonal terms, which G₀W₀ usually leaves out, are included here. They change its band gap by −0.15 eV, and that figure may be off by an amount that isn't measured for this crystal. But for Th their effect is less sure, and may be overstated.", "An edge lies between the mesh's points, where the correction is interpolated. The numerical error is about ±0.34 eV, mostly from the basis. That error's share from the basis isn't measured for this crystal, but is taken as 40% of the correction, and at least 0.25 eV. That of the mixing is taken as 2% of the gap."], "uncertainty_of_the_calculation": {"band gap": "0.34 eV"}}}, "run_times": {"this_calculation": ["G₀W₀@r²SCAN quasiparticle energies with their ground state, 2 runs (3 atoms, 112 bands, 100 eV screening cutoff): 6 s (4×4×4 k-mesh) and 8 s (5×5×5 k-mesh) on 4 vCPUs (Intel Xeon).", "G₀W₀@r²SCAN quasiparticle energies without the basis correction, with their ground state (3 atoms, 5×5×5 k-mesh, 112 bands, 100 eV screening cutoff): 13 s on 4 vCPUs (Intel Xeon).", "G₀W₀@r²SCAN quasiparticle energies with the basis correction, with their ground state (3 atoms, 5×5×5 k-mesh, 98 bands, 101 eV screening cutoff): 42 s on 4 vCPUs (Intel Xeon).", "G₀W₀@r²SCAN quasiparticle energies with the basis correction and off-diagonal terms, with their ground state (3 atoms, 5×5×5 k-mesh, 120 bands, 101 eV screening cutoff): 73 s on 4 vCPUs (Intel Xeon).", "r²SCAN single point with band energies, 2 runs (3 atoms, 6×6×6 k-mesh): 4 s (bands at 12 k-points) and 4 s (bands at 5 k-points) on 4 vCPUs (Intel Xeon).", "r²SCAN+SOC single point with band energies (3 atoms, 6×6×6 k-mesh, with a search for the band edges over many further k-points): 4 s on 4 vCPUs (AMD EPYC).", "Together these used 10 vCPU-minutes."]}}